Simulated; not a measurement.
{"film": "organosilicate glass (SiCOH) with one methyl group to each Si", "guest": "Mn", "method": "Plane-wave PAW DFT in our DFT code, at Γ, in fixed periodic cells with one added atom of the guest. Many starts were proposed by a learned potential, and r²SCAN found every structure here, with a cutoff of 330 eV, coarse grids and a held total spin. Energies are single points at those structures, with a free spin and the program's search for lower electronic states, in r²SCAN, r²SCAN+rVV10 and PBEsol at 570 eV, and in HSE06 and DD-PBE0 at 510 eV. (The cutoffs are smooth, and the program's warnings quote their upper ends, 10% higher.) Another method may prefer another site, spin or path than r²SCAN's. DD-PBE0 is PBE0 with 1/ε∞ of exact exchange, here 0.47. A full shell with a wide gap was tested for a magnetic state only in r²SCAN. There is no spin–orbit coupling, and no thermal or zero-point term. A cell's highest filled and lowest empty Kohn–Sham levels are given where they lie at the guest, shifted for its images, which can put them outside the gap.", "cells": "The film is modelled by 5 periodic cells, with no surface, which were chosen from 12 for a low energy and a wide gap. Each was built from chosen groups, with no dangling bond, by Wooten, Winer and Weaire's bond switching on our own rough springs, at a chosen 1.3 g/cm³, so its chemistry is assumed, and a deposited film has more defects. The learned potential PET-MAD-S 1.6 then relaxed each, with or without a brief anneal, and kept whichever of 70 or more local disturbances lowered it, and r²SCAN+rVV10 relaxed it to zero stress. This record uses 3 of them.", "check_against_measurements": "We found no measured energy of solution or charge level to check these against. Ten ions' bonds in silica, two silicate glasses and As₂Se₃ were a mean of 3.7% from those in X-ray absorption, and mostly too long, which missed our mark of 3%. The measured ions have compensating charges nearby, which these lack, and six are in a glass of another composition.", "known_errors": "Cells scatter by a median 0.14 eV, and in 10 trials another seed's first search moved the stablest energy by a mean of 0.15 eV (each about 6% of a typical one), and at worst by 0.65 eV. In cells four times as large, 9 energies at charge +1 moved by a mean of 0.02 eV (about 1%), 16 at +2 by 0.10 eV (2%), and 10 at higher charges by 0.25 eV (5%), and at worst by 0.53 eV. About a tenth of charged sites have a potential that is centred away from the guest, and can be further off. VASP's r²SCAN, at the same structures, differed from 21 energies of solution by a mean of 0.04 eV (1.5%). A search twice as hard found a site over 0.1 eV lower for 16 of 81 charges, and ended that much higher for 3. Real films have rarer and deeper sites, and other defects, than a few small cells do, and their density may differ.", "film_alone": {"atoms_in_a_cell": {"Si": 22, "C": 22, "O": 33, "H": 66}, "density_g_per_cm3": 1.5, "r²SCAN_permittivity_at_Γ_as_a_median_of_three_cells": {"static": 3.07, "optical": 2.14}, "gap_at_Γ_eV": {"r²SCAN": 6.06, "r²SCAN+rVV10": 5.91, "PBEsol": 5.47, "HSE06": 6.88, "DD-PBE0": 9.55}}, "definitions": "An energy of solution is that of moving one atom from its own crystal (Mn started in its antiferromagnetic tetragonal (γ) form, which in r²SCAN and r²SCAN+rVV10 slides to bcc, relaxed in each semilocal method on a dense mesh), or from the vacuum, to the lowest site found in a cell. Any electrons go to or from the middle of that method's gap. A real contact sets another Fermi level, and each eV higher adds the charge × 1 eV, so a negative energy needn't mean that the metal dissolves. A charge is the whole cell's, and needn't be the guest's oxidation state. Its images are corrected by Kumagai and Oba's scheme. Charges from 0 to +2 were tried. A learned potential relaxed over 100 starts in a cell, in its voids and its bonds, and at each charge r²SCAN relaxed the lowest few and some others. The guest replaces no atom, so a slow reaction with the film could end lower. A charge has values only if r²SCAN leaves no loose electron, hole or spin in the film in at least half of the cells, though the film's own bonds may take up or give a pair of electrons. A level under 0 or over the gap lies in a band. Two of the film's atoms count as bonded up to 0.33 Å over their covalent radii's sum, unless both are Si, Ge, B or P and they share two or more N, O or C neighbours. A bond is listed as broken or made only if their distance also changes by over 0.5 Å, and a metal's contacts with metals, Si or Ge aren't listed.", "stablest_charge_at_mid-gap": {"r²SCAN": "0", "r²SCAN+rVV10": "0", "PBEsol": "0", "HSE06": "+1", "DD-PBE0": "+2"}, "its_mean_energy_of_solution_eV": {"from_its_crystal": {"r²SCAN": 2.19, "r²SCAN+rVV10": 2.17, "PBEsol": 3.34}, "from_the_free_atom": {"r²SCAN": -1.03, "r²SCAN+rVV10": -1.28, "PBEsol": -1.21, "HSE06": -0.56, "DD-PBE0": -0.95}}, "references'_moments_μB": {"the_free_atom": 5.0, "an_atom_of_its_crystal": {"r²SCAN": 3.7, "r²SCAN+rVV10": 3.7, "PBEsol": 0.9}}, "mean_charge_levels_over_the_valence_edge_eV": {"r²SCAN": {"+2/+1": 2.45, "+1/0": 2.82}, "r²SCAN+rVV10": {"+2/+1": 2.45, "+1/0": 2.85}, "PBEsol": {"+2/0": 2.39}, "HSE06": {"+2/+1": 3.17, "+1/0": 3.48}, "DD-PBE0": {"+2/+1": 4.82, "+1/0": 5.21}}, "methods_agree_on": {"the_stablest_charge": false, "the_sign_from_its_crystal": true, "the_sign_from_the_free_atom": true}, "by_charge": {"0": {"mean_from_its_crystal_eV": {"r²SCAN": 2.19, "r²SCAN+rVV10": 2.17, "PBEsol": 3.34}, "mean_from_the_free_atom_eV": {"r²SCAN": -1.03, "r²SCAN+rVV10": -1.28, "PBEsol": -1.21, "HSE06": -0.51, "DD-PBE0": -0.47}, "r²SCAN_lowest_sites": {"cell 1": {"from_its_crystal_eV": 2.17, "film's_bonds_changed": {"broken": {"C–H": 1}}, "neighbours_Å": "H 1.68, C 2.10, O 2.30, O 2.41", "guest's_Bader_charge_e": 1.2, "cell's_moment_μB": 5.0, "guest's_Hirshfeld_moment_μB": 4.7, "highest_filled_level": {"over_the_film's_valence_edge_eV": 2.29, "share_on_the_guest": 0.26}, "lowest_empty_level": {"over_the_film's_valence_edge_eV": 5.56, "share_on_the_guest": 0.74}, "atoms_within_3.6_Å_of_the_guest_xyz": "H 1.66 -0.07 -0.26; C -1.86 -0.84 -0.50; O -0.45 2.26 0.03; O -0.30 0.97 2.18; H -1.73 -1.56 -1.31; H -2.55 -0.07 -0.87; Si -0.76 2.45 1.64; H 2.16 -0.76 2.10; Si -2.56 -1.66 0.95; O -1.36 -2.16 1.97; Si -0.19 3.18 -1.33; H -1.11 1.56 -2.87; Si 0.49 0.35 3.50"}, "cell 2": {"from_its_crystal_eV": 2.21, "film's_bonds_changed": {"broken": {"C–H": 1}}, "neighbours_Å": "H 1.69, C 2.08, O 2.32", "guest's_Bader_charge_e": 1.2, "cell's_moment_μB": 5.0, "guest's_Hirshfeld_moment_μB": 4.72, "highest_filled_level": {"over_the_film's_valence_edge_eV": 2.06, "share_on_the_guest": 0.26}, "lowest_empty_level": {"over_the_film's_valence_edge_eV": 5.3, "share_on_the_guest": 0.74}, "atoms_within_3.6_Å_of_the_guest_xyz": "H 0.69 0.71 1.37; C -1.42 -1.27 -0.83; O 1.75 0.15 -1.52; H -1.87 -0.60 -1.58; H -0.89 -2.04 -1.41; O -0.19 1.73 -2.06; H 1.16 -2.16 1.34; Si 1.11 1.03 -2.78; H 2.92 -0.55 1.40; H -0.11 -3.28 0.85; Si 3.30 0.23 -0.91; Si -2.82 -2.02 0.06; C 0.91 -3.21 1.21"}, "cell 3": {"from_its_crystal_eV": 2.2, "film's_bonds_changed": {"broken": {"C–H": 1}}, "neighbours_Å": "H 1.69, C 2.11, O 2.30, O 2.37", "guest's_Bader_charge_e": 1.23, "cell's_moment_μB": 5.0, "guest's_Hirshfeld_moment_μB": 4.64, "highest_filled_level": {"over_the_film's_valence_edge_eV": 2.4, "share_on_the_guest": 0.29}, "lowest_empty_level": {"over_the_film's_valence_edge_eV": 5.88, "share_on_the_guest": 0.65}, "atoms_within_3.6_Å_of_the_guest_xyz": "H 1.00 1.22 0.61; C -0.81 -0.77 -1.79; O 1.36 -1.84 0.30; O -1.78 0.34 1.53; H -1.33 -1.72 -1.58; H -1.54 -0.09 -2.25; O -0.38 -1.71 2.12; H -1.13 2.64 -0.34; H 3.09 0.28 -0.49; Si 0.56 -1.06 -2.96; Si -1.81 -1.03 2.44; Si 0.80 -2.69 1.59; Si 2.49 -2.03 -0.89; Si -2.26 1.92 1.71; C -2.16 2.69 0.05; O 1.40 0.33 -3.16; O 1.66 -2.11 -2.28; H -3.35 -0.80 -0.99"}}}, "+1": {"mean_from_its_crystal_eV": {"r²SCAN": 2.4, "r²SCAN+rVV10": 2.27, "PBEsol": 3.73}, "mean_from_the_free_atom_eV": {"r²SCAN": -0.83, "r²SCAN+rVV10": -1.18, "PBEsol": -0.82, "HSE06": -0.56, "DD-PBE0": -0.91}, "r²SCAN_lowest_sites": {"cell 1": {"from_its_crystal_eV": 2.2, "charge_correction_in_that_eV": 0.55, "film's_bonds_changed": "none", "neighbours_Å": "O 2.22, O 2.24, O 2.37", "guest's_Bader_charge_e": 0.9, "cell's_moment_μB": 6.0, "guest's_Hirshfeld_moment_μB": 5.43, "highest_filled_level": {"over_the_film's_valence_edge_eV": 1.84, "share_on_the_guest": 0.57}, "lowest_empty_level": {"over_the_film's_valence_edge_eV": 3.59, "share_on_the_guest": 0.9}, "atoms_within_3.6_Å_of_the_guest_xyz": "O 1.38 1.57 0.76; O 1.10 -0.86 -1.75; O 1.22 -1.54 1.32; O 1.20 1.66 -1.78; O 0.16 -2.95 -0.60; H -1.88 -1.97 1.45; Si 1.55 2.64 -0.51; Si 0.34 -2.92 1.02; Si 1.82 0.38 -2.59; Si 0.85 -2.49 -2.00; H -0.95 1.58 2.76; Si 1.46 1.78 2.42; H -2.84 -1.31 -1.56; O 1.89 0.34 3.00"}, "cell 2": {"from_its_crystal_eV": 2.67, "charge_correction_in_that_eV": 0.56, "film's_bonds_changed": "none", "neighbours_Å": "O 2.18, O 2.24", "guest's_Bader_charge_e": 0.89, "cell's_moment_μB": 6.0, "guest's_Hirshfeld_moment_μB": 5.47, "highest_filled_level": {"over_the_film's_valence_edge_eV": 1.19, "share_on_the_guest": 0.55}, "lowest_empty_level": {"over_the_film's_valence_edge_eV": 3.0, "share_on_the_guest": 0.9}, "atoms_within_3.6_Å_of_the_guest_xyz": "O -0.42 0.79 -1.99; O 1.46 -0.76 -1.51; H -1.17 -1.98 0.50; H -2.13 -1.28 -0.86; C -1.81 -2.20 -0.37; Si 0.85 0.08 -2.82; H -0.06 2.84 1.02; H -1.53 2.19 1.79; Si 3.03 -0.71 -0.88; H -1.23 -2.80 -1.07; H 2.58 -1.56 1.40; O 3.19 0.83 -0.46; H -2.91 1.60 -0.48; C -0.65 2.81 1.94; Si -1.48 2.04 -2.44; H 0.81 -3.21 1.27; H -0.04 2.35 2.72"}, "cell 3": {"from_its_crystal_eV": 2.32, "charge_correction_in_that_eV": 0.54, "film's_bonds_changed": "none", "neighbours_Å": "O 2.29, O 2.29, O 2.40, O 2.42", "guest's_Bader_charge_e": 0.91, "cell's_moment_μB": 6.0, "guest's_Hirshfeld_moment_μB": 5.47, "highest_filled_level": {"over_the_film's_valence_edge_eV": 2.03, "share_on_the_guest": 0.58}, "lowest_empty_level": {"over_the_film's_valence_edge_eV": 3.64, "share_on_the_guest": 0.9}, "atoms_within_3.6_Å_of_the_guest_xyz": "O -1.87 -1.03 -0.84; O 1.73 -0.45 1.44; O -0.58 -0.27 2.31; O 0.22 -2.35 -0.50; Si 0.97 -0.03 2.84; Si -1.28 -2.52 -1.19; H -2.74 1.36 0.83; H 0.27 0.03 -3.22; H -2.43 2.03 -0.78; H 3.13 -0.11 -1.29; C -3.12 1.42 -0.19; Si 3.11 -1.19 0.91; Si -3.34 -0.24 -0.94"}}}, "+2": {"mean_from_its_crystal_eV": {"r²SCAN": 2.97, "r²SCAN+rVV10": 2.78, "PBEsol": 4.03}, "mean_from_the_free_atom_eV": {"r²SCAN": -0.25, "r²SCAN+rVV10": -0.68, "PBEsol": -0.52, "HSE06": -0.29, "DD-PBE0": -0.95}, "r²SCAN_lowest_sites": {"cell 1": {"from_its_crystal_eV": 2.41, "charge_correction_in_that_eV": 2.13, "film's_bonds_changed": "none", "neighbours_Å": "O 2.16, O 2.17, O 2.19, O 2.23, O 2.25, O 2.59", "guest's_Bader_charge_e": 1.57, "cell's_moment_μB": 5.0, "guest's_Hirshfeld_moment_μB": 4.61, "lowest_empty_level": {"over_the_film's_valence_edge_eV": 2.11, "share_on_the_guest": 0.87}, "atoms_within_3.6_Å_of_the_guest_xyz": "O 0.40 1.50 -1.51; O 1.72 -1.32 -0.05; O -1.53 -0.07 1.57; O 0.79 0.63 1.99; O -0.99 -1.30 -1.55; O -2.07 0.94 -1.23; Si -0.63 0.51 2.86; Si -2.51 -0.62 -1.49; Si -1.12 2.04 -2.01; O 0.06 -2.96 1.00; Si 3.11 -0.41 -0.31; Si 1.29 -2.95 -0.06; O 2.79 0.44 -1.64; O 3.17 0.60 0.96; Si 1.95 1.73 -2.16; Si -2.85 -1.09 1.48; O -3.21 -1.12 -0.11; Si 2.40 0.89 2.37; Si -0.26 -2.45 -2.56"}, "cell 2": {"from_its_crystal_eV": 3.44, "charge_correction_in_that_eV": 2.11, "film's_bonds_changed": "none", "neighbours_Å": "O 2.12, O 2.13, O 2.15, O 2.22, H 2.27", "guest's_Bader_charge_e": 1.55, "cell's_moment_μB": 5.0, "guest's_Hirshfeld_moment_μB": 4.6, "lowest_empty_level": {"over_the_film's_valence_edge_eV": 1.51, "share_on_the_guest": 0.84}, "atoms_within_3.6_Å_of_the_guest_xyz": "O -0.22 1.70 -1.24; O -1.35 -0.98 -1.33; O 1.06 -1.09 1.52; O 2.19 0.09 -0.35; H -1.44 0.89 1.52; H 0.01 1.99 1.56; C -1.06 1.90 1.31; Si 2.44 -1.29 0.57; Si -1.41 2.54 -0.40; O 0.24 0.03 -3.13; O -2.98 -0.84 0.68; Si 0.54 1.59 -2.73; Si -2.58 -1.83 -0.55; Si -1.04 -0.96 -3.01; H 1.23 -3.22 -0.36; Si 0.60 -1.63 3.08; H -1.57 2.50 2.05; C 2.23 -2.78 -0.48"}, "cell 3": {"from_its_crystal_eV": 3.06, "charge_correction_in_that_eV": 2.13, "film's_bonds_changed": "none", "neighbours_Å": "O 2.08, O 2.12, O 2.15, O 2.21, O 2.46", "guest's_Bader_charge_e": 1.56, "cell's_moment_μB": 5.0, "guest's_Hirshfeld_moment_μB": 4.63, "lowest_empty_level": {"over_the_film's_valence_edge_eV": 1.43, "share_on_the_guest": 0.86}, "atoms_within_3.6_Å_of_the_guest_xyz": "O -1.16 -0.19 -1.72; O -0.01 1.36 1.62; O 2.01 0.45 0.63; O 0.85 -1.51 -1.37; O -2.16 0.25 1.15; H -1.39 2.47 -0.40; Si -0.50 -1.59 -2.35; Si 1.63 1.43 1.93; Si -1.51 1.20 2.35; Si -2.49 0.84 -1.93; H -1.24 -2.27 1.99; H 0.43 -2.05 2.59; C -1.88 2.49 -1.38; Si 3.46 0.28 -0.23; Si 2.36 -2.28 -1.47"}}}}, "doubts": ["The cells are too small for a higher charge, which may be stabler.", "Some of these results are doubtful; see the notes after them."], "notes_on_the_results": {"doubts": ["No lower charge than the stablest was tried."]}, "run_times": ["the guest's starting places, by geometry alone, 3 runs: 12 to 24 s each on 4 vCPUs (AMD EPYC 9755).", "relaxations with a learned potential, and not DFT, 18 runs (144 atoms): 4 to 39 s each on one shared H100.", "relaxations at each charge, in r²SCAN at the searches' cutoff, in our DFT code, 3 runs (144 atoms): 216 to 245 s each on one H100.", "single points in r²SCAN, then r²SCAN+rVV10, then PBEsol, with the search for lower states, in our DFT code, 12 runs (143 to 144 atoms): 48 to 294 s each on 8 vCPUs (AMD EPYC, AMD EPYC 9755, Intel Xeon).", "single points in HSE06, then DD-PBE0, with the search for lower states, in our DFT code, 3 runs (143 atoms): 13 to 17 s each on one H200.", "single points in HSE06, then DD-PBE0, with the search for lower states, in our DFT code, 9 runs (144 atoms): 26 to 35 s each on one H100.", "relaxations of the film with the guest taken out, in r²SCAN at the searches' cutoff, in our DFT code, 3 runs (143 atoms): 293 to 383 s each on 4 vCPUs (AMD EPYC 9755).", "single points in r²SCAN, with the search for lower states, in our DFT code (143 atoms): 44 s on 8 vCPUs (AMD EPYC 9755).", "the free atom in r²SCAN, in our DFT code (1 atoms): 28 s on 8 vCPUs (AMD EPYC).", "the free atom in r²SCAN+rVV10, in our DFT code (1 atoms): 37 s on 8 vCPUs (AMD EPYC).", "the free atom in PBEsol, in our DFT code (1 atoms): 21 s on 8 vCPUs (AMD EPYC).", "the free atom in HSE06, in our DFT code (1 atoms): 31 s on 8 vCPUs (AMD EPYC).", "the free atom in DD-PBE0, in our DFT code (1 atoms): 44 s on 8 vCPUs (AMD EPYC).", "the guest's own crystal, relaxed in r²SCAN, in our DFT code (2 atoms): 22 s on 8 vCPUs (AMD EPYC).", "the guest's own crystal, relaxed in r²SCAN+rVV10, in our DFT code (2 atoms): 30 s on 8 vCPUs (AMD EPYC).", "the guest's own crystal, relaxed in PBEsol, in our DFT code (2 atoms): 14 s on 8 vCPUs (AMD EPYC)."]}